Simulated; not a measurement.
{"series": "exchange with a surface group, as the crystal changes (reaction: H₂(g) + CH₃* → H* + CH₄(g); face: (0001); cover of the other sites: H; other atom's group: H)", "what_changes": "the crystal", "about": "These values are gathered from the members' own records, and the series may have further members that aren't given here. A pair of members is compared in the methods that have both. The methods disagree on it if two put it in opposite orders, each by more than any stated margin, and it's otherwise too close to tell if one is within that margin. Signs are counted likewise. A percentage is null where the mean size is within the margin. Agreement between methods doesn't show that they're right.", "quantities": [{"quantity": "the barrier from the lowest earlier minimum on the surface to the saddle, in eV", "methods_and_checks": ["Plane-wave PAW DFT on slabs in the DFT code, with no zero-point terms. A learned potential proposed the structures, r²SCAN+rVV10 converged them, and any other method is a single point on those. This sort of step hasn't been checked against measurements. Where 17 of our saddles' energies from the gas were set against experiments, mostly for small molecules on silicon and metals, r²SCAN+rVV10 was off by 0.38 eV on average (70% of their mean size), and too low in 16. On the same structures the error was 0.30 eV (55%) in rev-vdW-DF2, 0.28 eV (51%) in RPBE. RPBE has no dispersion term, so can put a state that dispersion binds, as it does a large adsorbed molecule, far too high. The methods' agreement is therefore also counted without it."], "members": [{"member": "GaN, at a surface Ga atom, with one top atom in four uncovered", "r²SCAN+rVV10": 0.87, "HSE06-D3(BJ)": 0.91, "rev-vdW-DF2": 0.9, "RPBE": 0.99, "ωB97M-V": 1.14}, {"member": "InN, at a surface In atom, with one top atom in four uncovered", "r²SCAN+rVV10": 0.88, "HSE06-D3(BJ)": 0.95, "rev-vdW-DF2": 0.95, "RPBE": 1.06, "ωB97M-V": 1.15}], "agreement": {"margin": 0.03, "all methods but RPBE": {"on_each_member's_sign": {"agree": 2, "disagree": 0}, "on_each_pair's_order": {"agree": 0, "disagree": 0, "too_close_to_tell": 1}}, "all methods": {"on_each_member's_sign": {"agree": 2, "disagree": 0}, "on_each_pair's_order": {"agree": 0, "disagree": 0, "too_close_to_tell": 1}}, "HSE06-D3(BJ) against r²SCAN+rVV10": {"on_each_member's_sign": {"agree": 2, "disagree": 0}, "on_each_pair's_order": {"agree": 0, "disagree": 0, "too_close_to_tell": 1}, "mean_difference": 0.055, "mean_absolute_difference_as_percent_of_the_mean_size": 6.3, "mean_absolute_difference_in_changes_between_members_as_percent_of_their_mean_size": null}, "rev-vdW-DF2 against r²SCAN+rVV10": {"on_each_member's_sign": {"agree": 2, "disagree": 0}, "on_each_pair's_order": {"agree": 0, "disagree": 0, "too_close_to_tell": 1}, "mean_difference": 0.05, "mean_absolute_difference_as_percent_of_the_mean_size": 5.7, "mean_absolute_difference_in_changes_between_members_as_percent_of_their_mean_size": null}, "ωB97M-V against r²SCAN+rVV10": {"on_each_member's_sign": {"agree": 2, "disagree": 0}, "on_each_pair's_order": {"agree": 0, "disagree": 0, "too_close_to_tell": 1}, "mean_difference": 0.27, "mean_absolute_difference_as_percent_of_the_mean_size": 30.9, "mean_absolute_difference_in_changes_between_members_as_percent_of_their_mean_size": null}, "RPBE against r²SCAN+rVV10": {"on_each_member's_sign": {"agree": 2, "disagree": 0}, "on_each_pair's_order": {"agree": 0, "disagree": 0, "too_close_to_tell": 1}, "mean_difference": 0.15, "mean_absolute_difference_as_percent_of_the_mean_size": 17.1, "mean_absolute_difference_in_changes_between_members_as_percent_of_their_mean_size": null}}}, {"quantity": "the largest rise on the whole way from the reactants to the products, any desorption included, in eV", "methods_and_checks": ["Plane-wave PAW DFT on slabs in the DFT code, with no zero-point terms. A learned potential proposed the structures, r²SCAN+rVV10 converged them, and any other method is a single point on those. This sort of step hasn't been checked against measurements. Where 17 of our saddles' energies from the gas were set against experiments, mostly for small molecules on silicon and metals, r²SCAN+rVV10 was off by 0.38 eV on average (70% of their mean size), and too low in 16. On the same structures the error was 0.30 eV (55%) in rev-vdW-DF2, 0.28 eV (51%) in RPBE. RPBE has no dispersion term, so can put a state that dispersion binds, as it does a large adsorbed molecule, far too high. The methods' agreement is therefore also counted without it."], "members": [{"member": "GaN, at a surface Ga atom, with one top atom in four uncovered", "r²SCAN+rVV10": 0.87, "HSE06-D3(BJ)": 0.91, "rev-vdW-DF2": 0.9, "RPBE": 1.05, "ωB97M-V": 1.14}, {"member": "InN, at a surface In atom, with one top atom in four uncovered", "r²SCAN+rVV10": 0.88, "HSE06-D3(BJ)": 0.95, "rev-vdW-DF2": 0.95, "RPBE": 1.09, "ωB97M-V": 1.15}], "agreement": {"margin": 0.03, "all methods but RPBE": {"on_each_member's_sign": {"agree": 2, "disagree": 0}, "on_each_pair's_order": {"agree": 0, "disagree": 0, "too_close_to_tell": 1}}, "all methods": {"on_each_member's_sign": {"agree": 2, "disagree": 0}, "on_each_pair's_order": {"agree": 0, "disagree": 0, "too_close_to_tell": 1}}, "HSE06-D3(BJ) against r²SCAN+rVV10": {"on_each_member's_sign": {"agree": 2, "disagree": 0}, "on_each_pair's_order": {"agree": 0, "disagree": 0, "too_close_to_tell": 1}, "mean_difference": 0.055, "mean_absolute_difference_as_percent_of_the_mean_size": 6.3, "mean_absolute_difference_in_changes_between_members_as_percent_of_their_mean_size": null}, "rev-vdW-DF2 against r²SCAN+rVV10": {"on_each_member's_sign": {"agree": 2, "disagree": 0}, "on_each_pair's_order": {"agree": 0, "disagree": 0, "too_close_to_tell": 1}, "mean_difference": 0.05, "mean_absolute_difference_as_percent_of_the_mean_size": 5.7, "mean_absolute_difference_in_changes_between_members_as_percent_of_their_mean_size": null}, "ωB97M-V against r²SCAN+rVV10": {"on_each_member's_sign": {"agree": 2, "disagree": 0}, "on_each_pair's_order": {"agree": 0, "disagree": 0, "too_close_to_tell": 1}, "mean_difference": 0.27, "mean_absolute_difference_as_percent_of_the_mean_size": 30.9, "mean_absolute_difference_in_changes_between_members_as_percent_of_their_mean_size": null}, "RPBE against r²SCAN+rVV10": {"on_each_member's_sign": {"agree": 2, "disagree": 0}, "on_each_pair's_order": {"agree": 0, "disagree": 0, "too_close_to_tell": 1}, "mean_difference": 0.195, "mean_absolute_difference_as_percent_of_the_mean_size": 22.3, "mean_absolute_difference_in_changes_between_members_as_percent_of_their_mean_size": null}}}, {"quantity": "the saddle's energy from the gas, in eV", "methods_and_checks": ["Plane-wave PAW DFT on slabs in the DFT code, with no zero-point terms. A learned potential proposed the structures, r²SCAN+rVV10 converged them, and any other method is a single point on those. This sort of step hasn't been checked against measurements. Where 17 of our saddles' energies from the gas were set against experiments, mostly for small molecules on silicon and metals, r²SCAN+rVV10 was off by 0.38 eV on average (70% of their mean size), and too low in 16. On the same structures the error was 0.30 eV (55%) in rev-vdW-DF2, 0.28 eV (51%) in RPBE. RPBE has no dispersion term, so can put a state that dispersion binds, as it does a large adsorbed molecule, far too high. The methods' agreement is therefore also counted without it."], "members": [{"member": "GaN, at a surface Ga atom, with one top atom in four uncovered", "r²SCAN+rVV10": 0.63, "HSE06-D3(BJ)": 0.67, "rev-vdW-DF2": 0.73, "RPBE": 1.05, "ωB97M-V": 0.87}, {"member": "InN, at a surface In atom, with one top atom in four uncovered", "r²SCAN+rVV10": 0.7, "HSE06-D3(BJ)": 0.75, "rev-vdW-DF2": 0.81, "RPBE": 1.09, "ωB97M-V": 0.93}], "agreement": {"margin": 0.03, "all methods but RPBE": {"on_each_member's_sign": {"agree": 2, "disagree": 0}, "on_each_pair's_order": {"agree": 1, "disagree": 0}}, "all methods": {"on_each_member's_sign": {"agree": 2, "disagree": 0}, "on_each_pair's_order": {"agree": 1, "disagree": 0}}, "HSE06-D3(BJ) against r²SCAN+rVV10": {"on_each_member's_sign": {"agree": 2, "disagree": 0}, "on_each_pair's_order": {"agree": 1, "disagree": 0}, "mean_difference": 0.045, "mean_absolute_difference_as_percent_of_the_mean_size": 6.8, "mean_absolute_difference_in_changes_between_members_as_percent_of_their_mean_size": 14.3}, "rev-vdW-DF2 against r²SCAN+rVV10": {"on_each_member's_sign": {"agree": 2, "disagree": 0}, "on_each_pair's_order": {"agree": 1, "disagree": 0}, "mean_difference": 0.105, "mean_absolute_difference_as_percent_of_the_mean_size": 15.8, "mean_absolute_difference_in_changes_between_members_as_percent_of_their_mean_size": 14.3}, "ωB97M-V against r²SCAN+rVV10": {"on_each_member's_sign": {"agree": 2, "disagree": 0}, "on_each_pair's_order": {"agree": 1, "disagree": 0}, "mean_difference": 0.235, "mean_absolute_difference_as_percent_of_the_mean_size": 35.3, "mean_absolute_difference_in_changes_between_members_as_percent_of_their_mean_size": 14.3}, "RPBE against r²SCAN+rVV10": {"on_each_member's_sign": {"agree": 2, "disagree": 0}, "on_each_pair's_order": {"agree": 1, "disagree": 0}, "mean_difference": 0.405, "mean_absolute_difference_as_percent_of_the_mean_size": 60.9, "mean_absolute_difference_in_changes_between_members_as_percent_of_their_mean_size": 42.9}}}, {"quantity": "the adsorption energy, in eV", "methods_and_checks": ["Plane-wave PAW DFT on slabs in the DFT code, with no zero-point terms. A learned potential proposed the structures, r²SCAN+rVV10 converged them, and any other method is a single point on those. This sort of step hasn't been checked against measurements. Where 17 of our saddles' energies from the gas were set against experiments, mostly for small molecules on silicon and metals, r²SCAN+rVV10 was off by 0.38 eV on average (70% of their mean size), and too low in 16. On the same structures the error was 0.30 eV (55%) in rev-vdW-DF2, 0.28 eV (51%) in RPBE. RPBE has no dispersion term, so can put a state that dispersion binds, as it does a large adsorbed molecule, far too high. The methods' agreement is therefore also counted without it."], "members": [{"member": "GaN, at a surface Ga atom, with one top atom in four uncovered", "r²SCAN+rVV10": -0.24, "HSE06-D3(BJ)": -0.24, "rev-vdW-DF2": -0.17, "RPBE": 0.06, "ωB97M-V": -0.26}, {"member": "InN, at a surface In atom, with one top atom in four uncovered", "r²SCAN+rVV10": -0.18, "HSE06-D3(BJ)": -0.2, "rev-vdW-DF2": -0.13, "RPBE": 0.03, "ωB97M-V": -0.22}], "agreement": {"margin": 0.03, "all methods but RPBE": {"on_each_member's_sign": {"agree": 2, "disagree": 0}, "on_each_pair's_order": {"agree": 1, "disagree": 0}}, "all methods": {"on_each_member's_sign": {"agree": 0, "disagree": 1, "too_close_to_tell": 1}, "on_each_pair's_order": {"agree": 0, "disagree": 0, "too_close_to_tell": 1}}, "HSE06-D3(BJ) against r²SCAN+rVV10": {"on_each_member's_sign": {"agree": 2, "disagree": 0}, "on_each_pair's_order": {"agree": 1, "disagree": 0}, "mean_difference": -0.01, "mean_absolute_difference_as_percent_of_the_mean_size": 4.8, "mean_absolute_difference_in_changes_between_members_as_percent_of_their_mean_size": 33.3}, "rev-vdW-DF2 against r²SCAN+rVV10": {"on_each_member's_sign": {"agree": 2, "disagree": 0}, "on_each_pair's_order": {"agree": 1, "disagree": 0}, "mean_difference": 0.06, "mean_absolute_difference_as_percent_of_the_mean_size": 28.6, "mean_absolute_difference_in_changes_between_members_as_percent_of_their_mean_size": 33.3}, "ωB97M-V against r²SCAN+rVV10": {"on_each_member's_sign": {"agree": 2, "disagree": 0}, "on_each_pair's_order": {"agree": 1, "disagree": 0}, "mean_difference": -0.03, "mean_absolute_difference_as_percent_of_the_mean_size": 14.3, "mean_absolute_difference_in_changes_between_members_as_percent_of_their_mean_size": 33.3}, "RPBE against r²SCAN+rVV10": {"on_each_member's_sign": {"agree": 0, "disagree": 1, "too_close_to_tell": 1}, "on_each_pair's_order": {"agree": 0, "disagree": 0, "too_close_to_tell": 1}, "mean_difference": 0.255, "mean_absolute_difference_as_percent_of_the_mean_size": 121.4, "mean_absolute_difference_in_changes_between_members_as_percent_of_their_mean_size": 150.0}}}, {"quantity": "the reaction energy, in eV", "methods_and_checks": ["Plane-wave PAW DFT on slabs in the DFT code, with no zero-point terms. A learned potential proposed the structures, r²SCAN+rVV10 converged them, and any other method is a single point on those. This sort of step hasn't been checked against measurements. Where 17 of our saddles' energies from the gas were set against experiments, mostly for small molecules on silicon and metals, r²SCAN+rVV10 was off by 0.38 eV on average (70% of their mean size), and too low in 16. On the same structures the error was 0.30 eV (55%) in rev-vdW-DF2, 0.28 eV (51%) in RPBE. RPBE has no dispersion term, so can put a state that dispersion binds, as it does a large adsorbed molecule, far too high. The methods' agreement is therefore also counted without it."], "members": [{"member": "GaN, at a surface Ga atom, with one top atom in four uncovered", "r²SCAN+rVV10": -0.3, "HSE06-D3(BJ)": -0.28, "rev-vdW-DF2": -0.28, "RPBE": -0.54, "ωB97M-V": -0.28}, {"member": "InN, at a surface In atom, with one top atom in four uncovered", "r²SCAN+rVV10": -0.35, "HSE06-D3(BJ)": -0.34, "rev-vdW-DF2": -0.31, "RPBE": -0.52, "ωB97M-V": -0.35}], "agreement": {"margin": 0.03, "all methods but RPBE": {"on_each_member's_sign": {"agree": 2, "disagree": 0}, "on_each_pair's_order": {"agree": 0, "disagree": 0, "too_close_to_tell": 1}}, "all methods": {"on_each_member's_sign": {"agree": 2, "disagree": 0}, "on_each_pair's_order": {"agree": 0, "disagree": 0, "too_close_to_tell": 1}}, "HSE06-D3(BJ) against r²SCAN+rVV10": {"on_each_member's_sign": {"agree": 2, "disagree": 0}, "on_each_pair's_order": {"agree": 1, "disagree": 0}, "mean_difference": 0.015, "mean_absolute_difference_as_percent_of_the_mean_size": 4.6, "mean_absolute_difference_in_changes_between_members_as_percent_of_their_mean_size": 20.0}, "rev-vdW-DF2 against r²SCAN+rVV10": {"on_each_member's_sign": {"agree": 2, "disagree": 0}, "on_each_pair's_order": {"agree": 0, "disagree": 0, "too_close_to_tell": 1}, "mean_difference": 0.03, "mean_absolute_difference_as_percent_of_the_mean_size": 9.2, "mean_absolute_difference_in_changes_between_members_as_percent_of_their_mean_size": 40.0}, "ωB97M-V against r²SCAN+rVV10": {"on_each_member's_sign": {"agree": 2, "disagree": 0}, "on_each_pair's_order": {"agree": 1, "disagree": 0}, "mean_difference": 0.01, "mean_absolute_difference_as_percent_of_the_mean_size": 3.1, "mean_absolute_difference_in_changes_between_members_as_percent_of_their_mean_size": 40.0}, "RPBE against r²SCAN+rVV10": {"on_each_member's_sign": {"agree": 2, "disagree": 0}, "on_each_pair's_order": {"agree": 0, "disagree": 0, "too_close_to_tell": 1}, "mean_difference": -0.205, "mean_absolute_difference_as_percent_of_the_mean_size": 63.1, "mean_absolute_difference_in_changes_between_members_as_percent_of_their_mean_size": 140.0}}}]}